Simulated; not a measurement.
{"formula": "Ti6CrIr5", "space_group": "Cmmm", "property": "magnetic ground state among collinear orders", "method": {"name": "r²SCAN", "program": "dft", "known_error": "On metals of V to Ni other than oxides and halides in our tests, it told rightly whether a magnet has a net moment or is an antiferromagnet in 82 of 96, made strong magnets' net moments 14% too large on average, and gave moments to 13 of 22 that have no magnetic order. Its competing phases and elements may have used any of our builds. Put on one zero, their energies agreed within 0.13 meV per atom in nine of ten, but about one magnetic run in fifty ended in another state."}, "notes": ["The values leave out spin–orbit coupling.", "r²SCAN puts the magnetic metals Cr, Fe and Co too low in energy beside many of their compounds, so one that has been made can seem unstable, most of all where that element is among its competing phases."], "values": {"magnetic_order": "none", "kind_of_order_is_decided_in_this_method": true, "net_moment_μB_per_formula_unit": 0.0}, "structure": {"cell": {"a": 4.258, "b": 12.785, "c": 6.443}, "sites": [["Ti", "4k", 0, 0, 0.2393], ["Ti", "8n", 0, 0.3358, 0.2446], ["Cr", "2b", 0.5, 0, 0], ["Ir", "2c", 0.5, 0, 0.5], ["Ir", "4i", 0, 0.1672, 0], ["Ir", "4j", 0, 0.1672, 0.5]], "relaxed_in": "r²SCAN", "starting_structure": "a calculated one from the Alexandria database"}, "ground_state": {"method": "r²SCAN", "program": "dft", "energy_above_hull_meV_per_atom": 18}, "notes_on_the_results": {"notes": ["No lower state came from starting with parallel or opposed spins."]}}